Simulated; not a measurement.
{"formula": "LuTaO4", "space_group": "P2/c", "property": "vacancy", "of": {"defect": "O vacancy", "site": ["O", "4g", 0.2669, 0.4328, -0.001], "charge": 0}, "method": {"name": "r²SCAN supercell, relaxed in a fixed cell", "program": "dft", "known_error": "In 25 pure metals the vacancy's energy was 0.3 eV from the measured one on average and up to 1.1 eV off, and O's in twelve oxides 0.8 eV and up to 1.9; no alloy or metallic compound was checked, and of magnetic compounds only two oxides, whose O vacancies were 0.3 and 0.9 eV too high."}, "notes": ["It is in a supercell of 96 atoms that repeats every 10.9 Å.", "In the compound the chemical potential of O is at most its element's, and wherever it is lower, the vacancy costs less by as much.", "Only the neutral defect was calculated, though in a crystal with a gap a charged one may cost less.", "An element's sites are numbered in the order in which the structure lists them.", "The values leave out spin–orbit coupling.", "The remaining notes are on the crystal's structure and ground state.", "In a wide-gap oxide of Ti, V, Nb, Ta, Mo or W, the gap in r²SCAN is typically 0 to 15% below the measured edge of absorption, by our tests.", "With spin–orbit coupling a gap in r²SCAN is usually too narrow, so it needn't be nearer the real one than the gap without."], "values": {"formation_energy_with_its_atom_put_in_its_element_eV": 6.29, "the_same_with_no_atom_moved_eV": 6.42, "element_as": "O₂ molecules", "change_of_net_moment_muB": 0.0}, "structure": {"cell": {"a": 5.054, "b": 5.426, "c": 5.232, "beta": 96.04}, "sites": [["Lu", "2e", 0, 0.231, 0.25], ["Ta", "2f", 0.5, 0.6968, 0.25], ["O", "4g", 0.2476, 0.0832, 0.595], ["O", "4g", 0.2669, 0.4328, -0.001]], "relaxed_in": "r²SCAN", "starting_structure": "a calculated one from the Materials Project"}, "ground_state": {"method": "r²SCAN", "program": "dft", "energy_above_hull_meV_per_atom": 0, "magnetic_order": "none"}, "notes_on_the_results": {"notes": ["Of the sites that DFT relaxed, the cheapest is O2.", "Relaxing moves the nearest atoms: 2 Ta by 0.05 Å inwards on average; 1 Lu by 0.01 Å outwards.", "The crystal's gap in r²SCAN is 4.63 eV, and the vacancy leaves 2.0 electrons in it, about 2.6 eV above the valence band. Its empty levels lie down to about 0.2 eV under the conduction band.", "A learned potential (PET-OMat) gave DFT its first guesses, and found no other low minimum by pushing the atoms around this vacancy. Also relaxed: O1, 0.62 eV higher (its largest move is O's 0.19 Å and its highest filled level lies about 2.9 eV above the valence band)."]}, "run_times": {"this_property": ["The learned potential PET-OMat, relaxations of a supercell with a vacancy (95 atoms, 2 defect positions): 1.9 min on 16 vCPUs (AMD EPYC).", "r²SCAN relaxation in a fixed cell, 3 runs (9 k-points): from 79 s (96 atoms, 5 steps) to 3.3 min (95 atoms, 11 steps) on 16 vCPUs, summing to 6.7 min.", "r²SCAN single point, 7 runs (95 atoms): from 44 s (9 k-points) to 3.0 min (9 k-points, spin-polarised) on 16 vCPUs (AMD EPYC), summing to 10 min.", "r²SCAN single point, 2 runs (12 atoms): 10 s (72 k-points) and 13 s (128 k-points) on 4 vCPUs (AMD EPYC).", "Together these used 5.1 vCPU-hours.", "Its runs, timed or not, include those on the perfect crystal, but not any shared ones behind its element's energy."]}}